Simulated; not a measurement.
{"material": "amorphous SiO₂/largely crystalline HfO₂ with an oxide layer of 50% Dy and 50% Hg", "family": "dipole layers between amorphous silica and largely crystalline hafnia", "design": {"dopant": "Hg", "codopant": "Dy", "share": 50}, "added_cations_1e14_per_cm2": {"Dy": 3.63, "Hg": 3.63}, "method": "Learned potentials made this structure. NEP89 quenched the two films, and PET-MAD relaxed them, and then, with every mass set to 25 u, melted the middle of the stack at 5000 K, held it at 3200 K for 4.5 ps, cooled it to 1400 K in 9 ps and then to 100 K, and relaxed it. r²SCAN in our DFT code at 500 eV (PAW, Γ point, dipole correction) then relaxed it for up to 12 steps, towards 0.12 eV/Å. Atoms tagged 0 stayed where the potentials put them, and those tagged 2 moved as one body. The undoped stacks' and crystalline oxides' values were calculated beforehand in our DFT code, with the same PAW files. A threshold shift is the vacuum step of a blank, which is the same stack with a layer of HfO₂, less this stack's. The learned potential is poor for open 4f shells, so it melted Y in place of Dy, and only the DFT relaxation tells the two apart. There Dy is trivalent, with its 4f electrons held in the core, so their levels are left out of the gap.", "check_against_measurements": "This method missed its check: for six elements, differences between mean shifts were 0.32 V off, where 0.25 was allowed and predicting no change gives 0.44. That supports a large change's direction, and not its size. The other quantities are unchecked. Measured with Dy alone, in other stacks: about −0.25 V from a 1 nm cap, of which an unknown share reached the interface (Van Elshocht et al., Journal of Vacuum Science and Technology B 27, 209, 2009). No measured shift was compared for Hg.", "limits": "There is no silicon channel, gate metal or fixed charge, and the layer was put at the interface by hand. The potentials have no explicit long-range electrostatics. PET-MAD's energies favour large dipoles more than r²SCAN's do, so it probably exaggerates differences between layers. The slab's free faces can set its gap. The melt's height is fixed by an assumed volume for each oxide, which the added thickness mostly repeats.", "note": "This is one small glass. Its step scatters from glass to glass by 0.6 to 1.2 V, depending on the layer, so only the mean of many is a prediction. A state's shares are as our DFT code divides it among the atoms, and another division would give other shares.", "caution": "Some of these results are doubtful; see the notes after them.", "zero_of_the_shifts": "The blank only adds HfO₂ to HfO₂, which should shift nothing, yet its vacuum step lies 0.26 ± 0.05 V from that of the stack with no layer, for an unknown cause. So the zero of these shifts is unsure by about that much, and those from the blank were mostly more negative than the measured ones.", "r2SCAN": {"vacuum_step_hafnia_less_silica_eV": -1.322, "slab_gap_eV": 2.716, "highest_filled_state_shares": {"O": 0.82, "Si": 0.01, "Hf": 0.02, "Hg": 0.14, "Dy": 0.0}, "lowest_empty_state_shares": {"O": 0.5, "Si": 0.02, "Hf": 0.03, "Hg": 0.45, "Dy": 0.01}, "threshold_shift_V": -0.223, "largest_force_left_eV_per_angstrom": 0.104, "dopants": {"Dy": {"effective_coordination_number": 5.61, "oxygen_bond_angstrom": 2.265, "share_of_its_oxygens_on_Si": 0.4, "share_of_its_oxygens_on_Hf": 0.65}, "Hg": {"effective_coordination_number": 2.46, "oxygen_bond_angstrom": 2.097, "share_of_its_oxygens_on_Si": 0.6, "share_of_its_oxygens_on_Hf": 0.5}}, "Si_O_Si_bridges": 42, "oxygens_on_one_Si": 12, "O_O_bonds": 0}, "structure_from_the_learned_potentials": {"cell_angstrom": [10.5, 10.5, 29.0], "elements": "O Si Si Si O O O Si O O O O O O O Si O O Si Si O O Si O O Si O O Si O Si O Si O Si O O O Si O O O O O Si Si O O O Si O O O O Si O O Si O O O O O Si O Si O Si Si Si O O O O O Hf O Hf O O Hf Hf Hf Hf Hf O O O Hf O O O O Hf O Hf O O O O O O O O O O O O O Hf O Hf Hf O Hf Hf O O O O Hf Hf O O O Hf O O Hf O Hf Hf Hf O O O Hf O O O O Hf O O Hg O Hg O Dy Dy Dy O O O Hg O O Hg Dy O O O", "tags": "111010100110101011000100100011101000011111101111011010101000010100111010111121111111212121222221221212221222122122211111211122211122221122122121111111111111111111", "positions_angstrom": [[6.816, 1.612, 15.109], [6.083, 9.094, 10.412], [1.768, 5.284, 10.967], [6.634, 8.382, 7.478], [2.786, 8.627, 12.006], [3.826, 2.789, 8.793], [7.17, 8.935, 11.56], [9.465, 2.589, 8.245], [0.504, 2.255, 7.782], [10.27, 9.155, 13.949], [10.039, 8.234, 11.014], [0.215, 10.23, 7.739], [2.965, 6.316, 10.656], [9.564, 5.928, 6.058], [5.23, 10.473, 10.606], [0.152, 10.073, 6.104], [8.864, 2.01, 12.284], [8.203, 4.124, 10.787], [8.408, 1.641, 5.809], [4.251, 2.934, 7.253], [5.741, 6.997, 7.479], [5.253, 1.066, 13.08], [5.97, 5.375, 7.4], [7.142, 5.053, 6.337], [7.13, 6.505, 13.635], [5.689, 0.572, 6.071], [8.088, 7.968, 6.934], [10.138, 7.206, 8.368], [10.141, 2.051, 13.292], [1.772, 5.125, 12.58], [7.212, 5.253, 10.217], [8.391, 1.663, 7.443], [2.857, 2.477, 10.054], [6.766, 9.087, 8.92], [2.854, 0.858, 6.116], [1.548, 0.157, 5.444], [4.211, 0.313, 5.401], [1.714, 1.225, 9.884], [9.825, 6.991, 9.961], [4.539, 6.856, 12.822], [6.119, 5.446, 11.393], [5.05, 10.126, 15.341], [2.004, 3.805, 10.355], [4.683, 4.481, 6.954], [5.297, 1.131, 14.678], [3.781, 7.475, 11.492], [4.925, 7.949, 10.443], [9.189, 2.074, 9.753], [3.076, 2.492, 6.191], [8.174, 2.533, 10.947], [0.335, 5.796, 10.419], [6.43, 4.784, 8.836], [8.235, 6.525, 10.061], [9.149, 4.119, 7.849], [5.794, 5.833, 12.941], [2.651, 0.53, 7.727], [1.51, 8.027, 15.836], [9.586, 7.378, 6.835], [9.504, 0.503, 5.41], [8.792, 3.213, 5.41], [6.974, 1.133, 5.22], [3.879, 2.114, 11.245], [6.045, 9.573, 6.565], [5.274, 1.312, 11.477], [5.433, 1.809, 7.107], [8.686, 4.574, 6.355], [0.868, 1.193, 12.776], [8.114, 0.631, 15.039], [0.685, 5.05, 13.762], [1.196, 0.878, 8.36], [8.528, 0.14, 16.563], [10.424, 8.464, 5.938], [8.336, 2.507, 20.084], [5.256, 7.53, 16.266], [1.338, 2.53, 20.087], [10.293, 9.068, 15.975], [10.172, 1.187, 21.965], [4.87, 6.644, 18.184], [3.137, 7.732, 18.171], [8.421, 7.896, 16.177], [4.814, 1.272, 18.497], [10.174, 3.729, 19.628], [10.26, 8.942, 19.723], [6.606, 9.219, 19.698], [6.672, 4.966, 23.353], [5.1, 5.21, 19.693], [4.923, 8.918, 23.718], [3.525, 5.268, 17.521], [4.923, 7.55, 22.247], [1.067, 5.004, 19.055], [3.167, 3.715, 21.768], [6.671, 6.434, 21.959], [10.175, 3.715, 21.771], [10.171, 4.964, 23.356], [3.17, 1.186, 21.962], [8.27, 1.314, 18.296], [4.919, 3.668, 23.718], [1.424, 8.914, 23.719], [8.516, 10.255, 19.49], [10.171, 6.434, 21.963], [4.94, 7.869, 20.023], [1.424, 3.668, 23.73], [1.421, 0.857, 23.78], [8.421, 0.861, 23.779], [3.126, 2.448, 18.046], [8.418, 6.112, 23.777], [6.679, 3.713, 21.77], [4.923, 0.859, 23.772], [6.334, 10.372, 17.878], [4.922, 2.3, 22.247], [6.679, 8.963, 21.764], [1.507, 1.211, 18.265], [1.421, 7.549, 22.245], [1.42, 6.111, 23.777], [8.422, 7.551, 22.245], [8.508, 6.63, 18.161], [4.977, 2.583, 20.066], [10.103, 6.232, 13.64], [3.251, 10.468, 18.078], [1.424, 7.844, 20.187], [10.172, 10.211, 23.351], [3.119, 9.092, 19.626], [1.259, 10.322, 19.67], [6.794, 7.866, 18.202], [3.173, 6.435, 21.963], [6.674, 10.214, 23.349], [10.174, 8.964, 21.763], [0.726, 0.088, 16.814], [6.66, 3.962, 19.574], [8.51, 7.738, 20.078], [1.421, 2.302, 22.254], [8.424, 2.304, 22.252], [3.171, 10.211, 23.349], [8.427, 3.669, 23.729], [7.583, 9.718, 14.436], [9.686, 5.478, 16.974], [3.17, 4.963, 23.354], [6.675, 1.185, 21.96], [8.49, 5.03, 19.485], [4.923, 6.111, 23.78], [8.425, 8.918, 23.721], [6.64, 8.914, 16.309], [3.171, 8.963, 21.762], [4.924, 10.396, 19.988], [2.98, 3.584, 15.25], [6.61, 2.486, 18.09], [8.583, 5.596, 15.155], [6.62, 2.088, 10.986], [1.506, 6.27, 17.267], [3.123, 4.084, 19.51], [0.962, 9.635, 12.151], [6.676, 5.313, 17.656], [10.222, 7.935, 17.968], [1.56, 5.049, 15.184], [3.255, 9.071, 15.659], [10.46, 3.588, 13.704], [4.288, 2.088, 15.492], [5.962, 4.77, 15.813], [8.52, 8.118, 12.94], [5.378, 4.548, 13.885], [10.074, 2.272, 18.13], [9.445, 1.39, 14.61]]}, "structure_after_r2SCAN": {"cell_angstrom": [10.5, 10.5, 29.0], "elements": "O Si Si Si O O O Si O O O O O O O Si O O Si Si O O Si O O Si O O Si O Si O Si O Si O O O Si O O O O O Si Si O O O Si O O O O Si O O Si O O O O O Si O Si O Si Si Si O O O O O Hf O Hf O O Hf Hf Hf Hf Hf O O O Hf O O O O Hf O Hf O O O O O O O O O O O O O Hf O Hf Hf O Hf Hf O O O O Hf Hf O O O Hf O O Hf O Hf Hf Hf O O O Hf O O O O Hf O O Hg O Hg O Dy Dy Dy O O O Hg O O Hg Dy O O O", "tags": "111010100110101011000100100011101000011111101111011010101000010100111010111121111111212121222221221212221222122122211111211122211122221122122121111111111111111111", "positions_angstrom": [[6.753, 1.399, 15.058], [6.013, 9.089, 10.374], [1.724, 5.253, 10.93], [6.634, 8.382, 7.478], [2.747, 8.613, 12.014], [3.826, 2.789, 8.793], [7.078, 8.926, 11.536], [9.465, 2.589, 8.245], [0.504, 2.255, 7.782], [10.203, 9.073, 13.804], [9.987, 8.208, 10.97], [0.215, 10.23, 7.739], [2.893, 6.32, 10.636], [9.564, 5.928, 6.058], [5.151, 10.472, 10.495], [0.152, 10.073, 6.104], [8.744, 1.917, 12.252], [8.15, 4.112, 10.848], [8.408, 1.641, 5.809], [4.251, 2.934, 7.253], [5.741, 6.997, 7.479], [5.26, 0.963, 12.97], [5.97, 5.375, 7.4], [7.142, 5.053, 6.337], [7.074, 6.373, 13.533], [5.689, 0.572, 6.071], [8.088, 7.968, 6.934], [10.138, 7.206, 8.368], [10.039, 1.978, 13.234], [1.74, 5.02, 12.529], [7.181, 5.232, 10.22], [8.391, 1.663, 7.443], [2.838, 2.477, 10.036], [6.766, 9.087, 8.92], [2.854, 0.858, 6.116], [1.548, 0.157, 5.444], [4.211, 0.313, 5.401], [1.708, 1.217, 9.88], [9.793, 6.957, 9.939], [4.477, 6.816, 12.791], [6.01, 5.431, 11.304], [4.982, 9.9, 15.139], [1.967, 3.802, 10.27], [4.683, 4.481, 6.954], [5.252, 0.931, 14.564], [3.727, 7.462, 11.472], [4.853, 7.947, 10.409], [9.174, 2.1, 9.752], [3.076, 2.492, 6.191], [8.112, 2.512, 10.919], [0.28, 5.757, 10.41], [6.43, 4.784, 8.836], [8.204, 6.504, 10.077], [9.149, 4.119, 7.849], [5.703, 5.752, 12.867], [2.651, 0.53, 7.727], [1.437, 7.785, 15.639], [9.586, 7.378, 6.835], [9.504, 0.503, 5.41], [8.792, 3.213, 5.41], [6.974, 1.133, 5.22], [3.845, 2.128, 11.24], [6.045, 9.573, 6.565], [5.232, 1.292, 11.39], [5.433, 1.809, 7.107], [8.686, 4.574, 6.355], [0.785, 1.156, 12.707], [8.073, 0.45, 14.932], [0.634, 4.949, 13.692], [1.196, 0.878, 8.36], [8.502, -0.114, 16.422], [10.424, 8.464, 5.938], [8.245, 2.251, 19.892], [5.175, 7.294, 16.075], [1.251, 2.28, 19.884], [10.24, 8.834, 15.816], [10.075, 0.925, 21.759], [4.776, 6.41, 18.005], [3.044, 7.504, 17.971], [8.337, 7.676, 15.97], [4.723, 1.04, 18.288], [10.082, 3.479, 19.431], [10.165, 8.691, 19.526], [6.504, 8.984, 19.5], [6.575, 4.704, 23.147], [5.002, 4.968, 19.508], [4.826, 8.656, 23.512], [3.432, 5.037, 17.338], [4.826, 7.288, 22.041], [0.971, 4.756, 18.874], [3.07, 3.454, 21.562], [6.574, 6.172, 21.753], [10.078, 3.453, 21.564], [10.074, 4.702, 23.15], [3.073, 0.924, 21.756], [8.176, 1.077, 18.127], [4.822, 3.407, 23.512], [1.327, 8.653, 23.513], [8.414, 10.001, 19.305], [10.074, 6.172, 21.757], [4.844, 7.624, 19.819], [1.327, 3.406, 23.524], [1.324, 0.595, 23.574], [8.324, 0.599, 23.573], [3.029, 2.223, 17.833], [8.321, 5.851, 23.571], [6.582, 3.451, 21.564], [4.826, 0.597, 23.566], [6.254, 10.143, 17.678], [4.825, 2.038, 22.04], [6.582, 8.701, 21.558], [1.418, 0.978, 18.063], [1.324, 7.287, 22.039], [1.324, 5.849, 23.571], [8.325, 7.29, 22.039], [8.41, 6.384, 17.981], [4.869, 2.338, 19.861], [10.083, 6.159, 13.593], [3.161, 10.238, 17.895], [1.326, 7.591, 19.978], [10.075, 9.95, 23.144], [3.012, 8.855, 19.424], [1.147, 10.071, 19.449], [6.711, 7.638, 18.005], [3.076, 6.173, 21.757], [6.577, 9.953, 23.143], [10.077, 8.702, 21.557], [0.676, -0.138, 16.6], [6.56, 3.722, 19.386], [8.434, 7.466, 19.874], [1.324, 2.04, 22.048], [8.327, 2.042, 22.046], [3.074, 9.949, 23.143], [8.33, 3.407, 23.523], [7.538, 9.564, 14.28], [9.577, 5.233, 16.79], [3.074, 4.702, 23.148], [6.578, 0.924, 21.754], [8.398, 4.768, 19.294], [4.826, 5.849, 23.574], [8.328, 8.656, 23.514], [6.563, 8.682, 16.113], [3.074, 8.701, 21.556], [4.837, 10.157, 19.784], [2.918, 3.383, 15.162], [6.523, 2.258, 17.905], [8.487, 5.395, 14.98], [6.56, 2.075, 10.874], [1.419, 6.052, 17.114], [3.022, 3.835, 19.319], [0.903, 9.607, 12.061], [6.58, 5.076, 17.495], [10.139, 7.693, 17.769], [1.51, 4.858, 15.104], [3.202, 8.784, 15.408], [10.341, 3.523, 13.606], [4.232, 1.879, 15.373], [5.865, 4.551, 15.656], [8.462, 8.01, 12.822], [5.28, 4.418, 13.723], [9.979, 2.019, 17.943], [9.364, 1.307, 14.555]]}, "notes_on_the_results": {"known_limit": "Where our DFT code holds a lanthanide's 4f shell in the core, it uses pslibrary's PAW files with an added f projector. That projector was set by agreement with VASP, so a repeat in VASP isn't wholly independent. "}, "run_times": ["melt and quench of 2 cells with the learned potential PET-MAD, 64 runs (162 atoms): 2,277 to 5,205 s each on 4 vCPUs (AMD EPYC, Intel Xeon).", "r²SCAN relaxation in our DFT code, 122 runs (162 atoms): 187 to 1,549 s each on 16 vCPUs (AMD EPYC, Intel Xeon).", "HSE06 single point in our DFT code, 3 runs (162 atoms): 560 to 1,473 s each on 16 vCPUs (AMD EPYC, Intel Xeon)."]}